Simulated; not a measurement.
{"formula": "P2TeS6", "space_group": "R3", "property": "electronic permittivity and Born charges", "method": {"name": "HSE06 perturbation theory, with the ions held, on the structure from r²SCAN+rVV10", "program": "dft", "known_error": "In our tests of HSE06 on 19 crystals without moments, the electronic permittivity was typically 2% from the measured one, and at worst 35% too low."}, "notes": ["The indices and the reflectance, at normal incidence, hold well below the gap and above the vibrations, and the polarisability is by Clausius and Mossotti's relation. A single permittivity is a mean over directions, and the single index and the reflectance follow from the mean electronic permittivity. The principal indices are listed lowest first, and the birefringence is their spread.", "Tensors have x along a and y in the plane of a and b, and a Born tensor is that of the atom at its site's listed position, with a row for each direction of the field. An element's sites are numbered in the structure's order.", "The structure's stability wasn't tested in HSE06.", "The values leave out spin–orbit coupling.", "The remaining notes are on the crystal's structure and ground state.", "The gap in r²SCAN+rVV10 is typically 20 to 30% too narrow, by our tests.", "With spin–orbit coupling a gap in r²SCAN+rVV10 is usually too narrow, so it needn't be nearer the real one than the gap without."], "caution": "Some of these results are doubtful; see the notes after them.", "structure": {"cell": {"a": 6.141, "c": 19.541}, "sites": [["P", "3a", 0, 0, 0], ["P", "3a", 0, 0, 0.1136], ["Te", "3a", 0, 0, 0.3896], ["S", "9b", 0, 0.6828, 0.1427], ["S", "9b", -0.0084, 0.3126, 0.9712]], "relaxed_in": "r²SCAN+rVV10", "starting_structure": "a guess, made by putting other elements into another crystal's structure, and relaxing or resizing it with learned potentials"}, "values": {"electronic_permittivity": 7.47, "refractive_index": 2.73, "principal_refractive_indices": [2.232, 2.952, 2.952], "birefringence": 0.72, "reflectance_below_the_gap": 0.216, "electronic_polarisability_Å3_per_formula_unit": 34.7, "electronic_permittivity_tensor": [[8.72, 0, 0], [0, 8.72, 0], [0, 0, 4.98]], "born_charges_e": [{"site": "P1", "mean": 2.23, "tensor": [[3.25, 2.73, 0], [-2.73, 3.25, 0], [0, 0, 0.18]]}, {"site": "P2", "mean": 2.35, "tensor": [[3.47, -2.64, 0], [2.64, 3.47, 0], [0, 0, 0.11]]}, {"site": "Te", "mean": 5.81, "tensor": [[7.12, -0.06, 0], [0.06, 7.12, 0], [0, 0, 3.18]]}, {"site": "S1", "mean": -1.72, "tensor": [[-3.16, 1.89, 1.15], [0.55, -1.47, 0.14], [0.47, 0.02, -0.53]]}, {"site": "S2", "mean": -1.75, "tensor": [[-0.82, -0.86, -0.68], [0.49, -3.78, -0.9], [-0.28, -0.42, -0.63]]}]}, "ground_state": {"method": "r²SCAN+rVV10", "program": "dft", "energy_above_hull_meV_per_atom": 0, "magnetic_order": "none"}, "notes_on_the_results": {"notes": ["Those differ slightly, which adds to the error of any difference between the runs, and can by itself fail a check.", "The field's k-mesh was a little too coarse. So HSE06's response is corrected by two thirds of the change that r²SCAN shows from that mesh to a converged one, since HSE06's electronic permittivity changed by about that share in our tests. Uncorrected, the mean electronic permittivity is 7.22."]}, "run_times": {"this_property": ["HSE06 single point (9 atoms, 25 k-points): 11 s on 16 vCPUs (Intel Xeon).", "HSE06 DFPT permittivity and Born charges with their ground state (9 atoms, 25 k-points): 5.7 min on 16 vCPUs (AMD EPYC).", "r²SCAN DFPT permittivity and Born charges with their ground state (9 atoms, 25 k-points): 64 s on 4 vCPUs (Intel Xeon).", "r²SCAN DFPT permittivity and Born charges with their ground state (9 atoms, 81 k-points, further k-points of its own for the field's response): 10 s on 16 vCPUs (AMD EPYC).", "Together these used 1.7 vCPU-hours."]}}